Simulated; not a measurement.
{"formula": "Rb2PbCr2O8", "space_group": "R-3m", "property": "orbital make-up of the electronic states", "method": {"name": "r²SCAN, with Löwdin's projections of the states", "program": "our DFT code", "known_error": "In our tests on 61 crystals, our DFT code and VASP agreed within 0.05 eV on a centre and 1 point on a share nine times in ten, but another choice of orbitals often changes a share by 10 to 60% of itself, and typically moves a centre by 0.1 eV, or by 0.3 for an early metal's d and 0.7 for a metal's p."}, "notes": ["Our DFT code projects the states on free atoms' orbitals, made orthogonal by Löwdin's method, and our own script averages over energy, so counts and shares are approximate.", "A shell's centre is the mean energy of the middle 80% of its filled states, over all its element's atoms, and its marks are the means around their 10% and 90% points. Its count includes its share of the bonds, so a formally empty shell has one too.", "What a shell has below the lowest energy that is counted, as in the 2s bands of N, O and F, is left out, so its count can be short.", "Energies are from the valence-band top, and states are counted down to −12 eV, or −17 for Rb 4p and Pb 6s. A shell may have gaps between its marks, so its centre is a mean and needn't be a level. Weight in a distant band can pull a mark far out, and the centre too.", "The shares of the highest filled and the lowest empty state are means over any states that are degenerate with them. Those within 0.3 eV can differ, since a flatter band nearby can outweigh that state.", "The rest of the states lies in shells that aren't named, such as most elements' outer s, or in no orbital, as between the atoms. Most metals' empty p shells aren't projected on, so their neighbours' counts and shares take in part of that weight.", "These states are calculated without spin–orbit coupling, which would split Pb 6p and Rb 4p.", "The remaining notes are on the crystal's structure and ground state.", "In a chromate or an alkali metal's vanadate, the gap in r²SCAN can be too wide, as four were by 15 to 23% in our tests.", "With spin–orbit coupling a gap in r²SCAN is usually too narrow, so it needn't be nearer the real one than the gap without."], "structure": {"cell": {"a": 5.766, "c": 21.778}, "sites": [["Rb", "6c", 0, 0, 0.1979], ["Pb", "3a", 0, 0, 0], ["Cr", "6c", 0, 0, 0.3969], ["O", "6c", 0, 0, 0.3228], ["O", "18h", 0.1566, 0.8434, 0.5786]], "relaxed_in": "r²SCAN", "starting_structure": "a calculated one from the Materials Cloud three-dimensional crystals database, as copied in the data set Massive Atomic Diversity"}, "values": {"filled_shells": {"Rb 4p": {"electrons_per_atom": 6.0, "centre_eV": -8.44, "lower_mark_eV": -8.8, "upper_mark_eV": -8.0}, "Pb 6s": {"electrons_per_atom": 1.9, "centre_eV": -5.21, "lower_mark_eV": -6.6, "upper_mark_eV": -0.6}, "Pb 6p": {"electrons_per_atom": 0.7, "centre_eV": -3.18, "lower_mark_eV": -4.2, "upper_mark_eV": -1.1}, "Cr 3d": {"electrons_per_atom": 3.9, "centre_eV": -3.6, "lower_mark_eV": -4.1, "upper_mark_eV": -3.0}, "O 2p": {"electrons_per_atom": 4.7, "centre_eV": -2.04, "lower_mark_eV": -3.9, "upper_mark_eV": -0.5}}, "shares_within_0.3_eV_of_the_valence_band_top_percent": {"O 2p": 84, "Pb 6s": 11, "Cr 3d": 2, "the rest": 3}, "shares_within_0.3_eV_of_the_conduction_band_bottom_percent": {"Cr 3d": 53, "O 2p": 28, "Pb 6p": 15, "the rest": 5}, "shares_of_the_highest_filled_state_percent": {"O 2p": 85, "Pb 6s": 10, "Cr 3d": 3, "the rest": 2}, "shares_of_the_lowest_empty_state_percent": {"Cr 3d": 54, "O 2p": 23, "Pb 6p": 19, "the rest": 4}}, "ground_state": {"method": "r²SCAN", "program": "our DFT code", "energy_above_hull_meV_per_atom": 0, "magnetic_order": "none"}, "notes_on_the_results": {"notes": ["The highest energy at which Rb 4p holds most of the states is −8.10 eV, and the next band begins 1.45 eV above that."]}, "run_times": {"this_property": ["Our DFT code, r²SCAN single point with density of states (13 atoms, 5×5×5 k-mesh, 12×12×12 k-mesh for the density of states): 20 s on 16 vCPUs (AMD EPYC)."]}}